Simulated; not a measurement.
{"material": "amorphous Ge₃₈Se₆₂", "family": "infrared chalcogenide glasses", "design": {"base": "Se", "second": "Ge", "second_percent": 38, "third": null, "third_percent": 0, "fourth": null, "fourth_percent": 0}, "nominal_atomic_percent": {"Ge": 38.0, "Se": 62.0}, "method": "One cell of this glass, which learned potentials quenched from the melt and DFT then relaxed. One cell's values scatter about the glass's. The melts were cooled under a load, which was chosen to bring six trial glasses near their measured densities. So fast a quench leaves more disorder than a real glass has, and the composition may really crystallise or unmix. VASP then calculated the cells in r²SCAN+rVV10 at one k-point, without spin. A learned potential proposes how the ions follow a strain or a field, and directions in which it slides are pinned. That can leave one cell's modulus a fifth too high. The moduli are Voigt's averages, an upper bound. Neighbours are counted within 0.4 Å of the sum of their covalent radii but not across four-membered rings, and their means are over the atoms. The mean bond length averages each kind of bond's median. The formation energy is from the elements' crystals and molecules, with no correction. The electrons' responses are plain r²SCAN's. The spectrum is of independent electrons on a finer mesh, with the empty bands raised by HSE06's shift. Tauc's line is fitted where α is 100,000 to 400,000 per cm. The index is at 1550 nm, from that spectrum alone. The index leaves out the defects' absorption, below the Tauc gap or under 0.25 eV in r²SCAN. A nearly gapless cell's index can be a fifth from the others'.", "check_against_measurements": {"summary": "Against measurements on chalcogenide films and glasses, this method's mean error, and its root-mean-square error in a change, were: density 3% low and 4% (32 cases, and 1 with no value); Young's modulus 14% low and 20% (32 cases); index 7% high and 11% (18 cases); dielectric constant κ 4% high and 24% (8 cases, and 2 with no value); Tauc gap 22% low and 29% (27 cases). Over amorphous materials of all sorts, they were 1% high and 2% for 50 bond lengths, and 1% high and 13% for 53 coordination numbers. Between like materials the Tauc gap did no better than predicting no change. There were too few cases to judge dielectric constant κ. No formation energy or thermal conductivity was compared.", "properties": {"density": {"bar": "met", "least_change_taken_as_resolved": "10%"}, "Young's modulus": {"bar": "missed, with an error in a change of 20%, against a bar of 13% and 44% for predicting no change", "least_change_taken_as_resolved": "22%"}, "refractive index": {"bar": "missed, with an error in a change of 11%, against a bar of 3.5% and 22% for predicting no change", "least_change_taken_as_resolved": "13%"}, "mean bond length": {"bar": "missed, with an error in a change of 2.7% among films, against a bar of 2% and 22% for predicting no change", "least_change_taken_as_resolved": "4%"}, "mean coordination number": {"bar": "missed, with an error in a change of 13% (15% among films), against a bar of 10% and 69% for predicting no change", "least_change_taken_as_resolved": "17%"}}, "failed": {"Tauc gap, between like materials": "an error in a change of 29%, against a bar of 9% and 24% for predicting no change"}}, "atoms_in_the_cell": {"Ge": 38, "Se": 62}, "density_g_per_cm3": 4.433, "youngs_modulus_gpa": 20.893, "mean_coordination": 2.7, "mean_bond_length_angstrom": 2.398, "formation_energy_ev_per_atom": -0.182, "static_dielectric_constant": 11.71, "refractive_index": 2.76, "tauc_gap_ev": 1.3, "bulk_modulus_gpa": 16.207, "shear_modulus_gpa": 8.128, "electronic_dielectric_constant": 7.335, "hse06_gap_between_levels_at_gamma_ev": 1.274, "failures": [], "structure_from_the_learned_potential": {"cubic_cell_side_angstrom": 14.122, "positions_angstrom": {"Ge": [[8.503, 1.943, 11.005], [12.756, 4.8, 2.359], [1.693, 9.643, 8.578], [4.712, 0.513, 14.081], [3.483, 7.781, 9.417], [11.961, 10.736, 7.415], [9.28, 10.819, 4.976], [0.351, 7.853, 1.762], [13.362, 3.498, 7.748], [12.928, 2.246, 0.672], [6.304, 6.924, 6.868], [7.274, 8.267, 10.137], [1.673, 5.418, 7.488], [10.392, 13.756, 6.381], [13.937, 14.062, 7.679], [3.109, 12.408, 8.198], [11.608, 13.758, 2.338], [6.905, 11.898, 2.362], [7.389, 6.434, 0.783], [6.728, 13.341, 6.035], [11.077, 8.506, 10.193], [8.152, 2.539, 5.433], [2.055, 7.056, 12.542], [9.23, 4.62, 2.605], [7.84, 13.616, 12.598], [13.737, 11.232, 1.704], [6.744, 8.788, 5.097], [5.529, 4.4, 2.509], [4.937, 0.526, 3.515], [10.14, 5.74, 7.06], [5.053, 0.908, 10.098], [7.267, 10.087, 13.619], [9.537, 5.443, 9.675], [2.309, 3.828, 0.401], [3.964, 4.063, 11.189], [1.771, 0.355, 1.612], [13.285, 9.394, 12.879], [4.189, 6.936, 5.393]], "Se": [[5.431, 13.413, 12.087], [3.135, 10.59, 6.758], [5.391, 13.237, 8.53], [7.475, 10.676, 6.538], [3.169, 12.932, 0.584], [13.929, 5.47, 8.967], [7.898, 4.677, 6.371], [13.117, 2.552, 3.024], [10.987, 5.959, 3.394], [11.606, 10.29, 5.116], [0.529, 5.931, 3.111], [5.114, 6.073, 0.592], [1.14, 3.459, 6.268], [3.733, 5.384, 8.73], [1.615, 4.684, 12.19], [12.513, 4.467, 0.006], [8.386, 9.378, 3.352], [1.912, 7.386, 6.194], [4.669, 8.78, 3.917], [11.688, 0.425, 14.103], [9.161, 8.833, 8.852], [2.379, 7.942, 0.565], [12.464, 7.988, 0.503], [9.203, 2.333, 3.306], [4.528, 2.855, 13.759], [0.477, 11.23, 13.618], [7.359, 6.004, 10.793], [5.797, 1.804, 5.364], [8.666, 8.212, 13.979], [13.759, 11.839, 8.508], [8.939, 13.771, 10.539], [2.969, 1.887, 10.31], [0.638, 9.708, 3.208], [8.946, 4.71, 0.254], [3.785, 4.96, 4.14], [0.399, 8.177, 11.256], [4.185, 7.58, 11.712], [9.164, 13.136, 4.344], [8.756, 11.976, 14.035], [13.296, 1.601, 9.244], [10.125, 12.114, 8.067], [2.891, 1.733, 3.191], [12.484, 8.582, 8.273], [12.581, 0.192, 5.697], [7.424, 6.076, 3.239], [6.608, 10.222, 11.371], [8.887, 1.187, 7.307], [0.997, 1.69, 13.863], [11.405, 11.32, 1.73], [11.407, 10.287, 11.725], [6.448, 0.517, 1.647], [10.312, 3.318, 10.646], [2.101, 0.176, 7.088], [2.501, 11.473, 10.237], [6.582, 2.683, 9.788], [0.162, 13.29, 2.878], [8.046, 1.721, 13.345], [11.369, 3.654, 6.551], [5.557, 8.786, 8.493], [4.941, 12.416, 4.265], [11.168, 6.422, 11.198], [5.446, 10.507, 0.891]]}}, "structure_relaxed_by_dft": {"cubic_cell_side_angstrom": 14.208, "positions_angstrom": {"Ge": [[8.481, 2.122, 11.166], [12.894, 4.444, 2.173], [1.803, 9.909, 8.643], [4.502, 0.511, 0.016], [3.465, 7.626, 9.353], [11.995, 11.074, 7.589], [9.483, 10.942, 5.005], [0.389, 7.569, 1.632], [13.201, 3.716, 7.721], [13.109, 1.863, 0.348], [6.36, 7.022, 6.722], [7.332, 8.326, 10.466], [1.625, 5.414, 7.35], [10.44, 14.019, 6.332], [14.013, 0.128, 7.697], [3.215, 12.642, 8.181], [11.919, 13.53, 2.566], [6.735, 12.162, 2.523], [7.567, 6.573, 0.775], [6.935, 13.895, 6.113], [11.223, 8.693, 10.401], [8.278, 3.007, 5.149], [2.059, 7.052, 12.522], [9.466, 4.507, 2.391], [7.841, 13.832, 12.725], [13.766, 10.935, 2.027], [7.095, 8.824, 5.136], [5.694, 4.378, 2.337], [4.768, 0.544, 3.544], [9.959, 6.18, 7.485], [5.065, 0.954, 10.241], [7.256, 10.269, 13.815], [9.675, 5.65, 10.021], [1.954, 3.52, 0.186], [3.776, 4.037, 11.266], [1.313, 0.212, 1.663], [13.472, 9.388, 13.038], [4.306, 6.866, 5.273]], "Se": [[5.44, 13.563, 12.226], [3.243, 10.765, 6.792], [5.484, 13.525, 8.518], [7.68, 10.681, 6.547], [3.018, 13.019, 0.541], [13.982, 5.71, 8.818], [7.568, 5.173, 7.41], [13.465, 2.203, 2.722], [11.278, 5.697, 3.328], [11.869, 10.767, 5.254], [0.692, 5.525, 2.737], [5.295, 6.225, 0.599], [0.769, 3.576, 6.095], [3.651, 5.185, 8.62], [1.411, 4.755, 12.153], [12.335, 4.09, 14.096], [8.849, 9.204, 3.54], [2.091, 7.402, 6.091], [5.005, 8.747, 3.956], [11.912, 14.089, 0.113], [9.188, 9.063, 9.22], [2.432, 7.891, 0.483], [12.633, 7.727, 0.312], [9.346, 2.24, 2.982], [4.394, 2.842, 13.803], [0.492, 11.123, 14.051], [7.561, 6.121, 11.25], [5.882, 1.838, 5.269], [8.767, 8.486, 0.017], [13.851, 12.13, 8.622], [8.893, 14.046, 10.633], [2.918, 1.792, 10.398], [0.441, 9.174, 3.339], [9.21, 4.989, 0.077], [4.033, 4.828, 4.166], [0.577, 8.468, 11.277], [4.218, 7.299, 11.639], [9.244, 13.266, 4.319], [8.795, 12.139, 14.062], [13.361, 1.821, 9.24], [10.148, 12.473, 8.122], [2.77, 1.65, 3.136], [12.413, 8.849, 8.326], [12.649, 0.483, 5.728], [7.666, 5.928, 3.217], [6.341, 10.165, 11.623], [8.804, 1.37, 7.095], [0.863, 1.582, 13.243], [11.42, 11.097, 1.904], [11.636, 10.434, 11.937], [6.323, 0.466, 1.653], [10.354, 3.427, 10.752], [2.113, 0.294, 7.088], [2.661, 11.676, 10.245], [6.524, 2.821, 9.986], [0.258, 12.73, 3.362], [8.124, 1.83, 13.514], [11.041, 3.958, 6.843], [5.725, 8.565, 8.589], [4.828, 12.515, 4.221], [11.447, 6.59, 11.383], [5.431, 10.706, 0.986]]}}, "run_times": ["melt and quench on a learned NEP in LAMMPS, and an anneal on PET-MAD-S 1.6, 6 runs (100 atoms): 821 to 847 s each on 4 vCPUs (AMD EPYC).", "r²SCAN+rVV10 relaxation in VASP, 6 runs (100 atoms): 348 to 2,432 s each on 16 vCPUs (AMD EPYC, Intel Xeon).", "r²SCAN response to a field in VASP, 4 runs (100 atoms): 1,150 to 2,732 s each on 16 vCPUs (AMD EPYC, Intel Xeon).", "r²SCAN+rVV10 force constants in VASP, 4 runs (100 atoms): 336 to 607 s each on 16 vCPUs (AMD EPYC).", "r²SCAN+rVV10 elastic constants in VASP, 6 runs (100 atoms): 732 to 1,414 s each on 16 vCPUs (AMD EPYC, Intel Xeon).", "HSE06 levels in VASP, 4 runs (100 atoms): 154 to 227 s each on 16 vCPUs (AMD EPYC, Intel Xeon).", "r²SCAN optical spectrum in VASP, 4 runs (100 atoms): 423 to 670 s each on 16 vCPUs (AMD EPYC, Intel Xeon)."]}